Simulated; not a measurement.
{"formula": "MgFe2O4", "space_group": "Imma", "property": "the gap and the moments in a hybrid functional", "method": {"name": "a hybrid functional, starting from the crystal as relaxed in r²SCAN+U (U = 2.5 eV on Fe)", "program": "dft", "settings": {"hybrid": "r2SCANh"}, "run_in": "r²SCANh", "as_run": ["The DFT code calculated the crystal as relaxed in r²SCAN+U, with no atom moved and in its magnetic order, in r²SCANh, which has 10% exact exchange at every range, with the rest of exchange and correlation from r²SCAN."], "in_general": "Bands and any moments are made self-consistent in the hybrid from the ground state's magnetic order, with atoms held and without spin–orbit coupling. The less a crystal screens, the more exact exchange it needs. In our tests against 125 nonmagnetic solids' measured gaps, HSE06 was mostly nearer where PBE0 gave under 5 eV, which averaged 0.5 too wide. PBE0 was nearer above. Beyond 6.5 eV both fell short. The DFT code gives the levels and the moments, and our own scripts find the band edges among them.", "caveats": ["The real crystal is a cubic spinel that is mostly inverse, with Mg and Fe mixed on the octahedral sites. This is an ordered model of the wholly inverse one, in Imma, whose a and b axes lie at 45° to the cube's."]}, "notes": ["The DFT code calculated the crystal as relaxed in r²SCAN+U, with no atom moved and in its magnetic order, in r²SCANh, which has 10% exact exchange at every range, with the rest of exchange and correlation from r²SCAN."], "values": {"band_gap_by_r²SCANh_in_eV": 2.17}, "structure": {"cell": {"a": 5.928, "b": 5.93, "c": 8.367}, "sites": [["Mg", "4a", 0, 0, 0], ["Fe", "4c", 0.25, 0.25, 0.25], ["Fe", "4e", 0, 0.25, 0.6194], ["O", "8h", 0, 0.0133, 0.2483], ["O", "8i", 0.2406, 0.25, 0.0117]], "relaxed_in": "r²SCAN+U (U = 2.5 eV on Fe)", "starting_structure": "a guess, made by putting its elements into the structure of NiFe2O4 from the Materials Project"}, "notes_on_the_results": {"notes": ["Band gap (r²SCANh): 2.17 eV, from the top of the valence bands at Γ in the spin of the positive moments to the bottom of the conduction bands at Γ in the other. The least direct gap within one spin is 2.64 eV, at Γ. r²SCAN+U's own gap is 1.83 eV, and its least direct gap within one spin is 2.28 eV.", "Moments in r²SCANh: Fe1 3.95 (3.94 before), Fe2 3.77 (3.78 before) μB, with a net moment of 0.00 μB per formula unit."]}, "run_times": {"this_calculation": ["r²SCANh single point with band energies (14 atoms, 48 k-points, bands at 1 k-point, spin-polarised): 33 s on 16 vCPUs (Intel Xeon).", "PBEsol+U single point (14 atoms, 16 k-points, spin-polarised): 4 s on 4 vCPUs (AMD EPYC).", "r²SCANh single point (14 atoms, 48 k-points, spin-polarised): 11 min on 16 vCPUs (AMD EPYC).", "Together these used 3.0 vCPU-hours."]}}